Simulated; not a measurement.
{"formula": "Sr5N2S2", "space_group": "C2/m", "property": "refractive index and optical absorption", "method": {"name": "r²SCAN+rVV10 by independent particles, moved to HSE06's gap, without excitons, local fields, phonons or spin–orbit coupling", "program": "dft", "known_error": "In our tests on 54 crystals with direct gaps over 1.2 eV, it missed the refractive index measured below the gap by 3% on average, while Abbe numbers were about a quarter too high, and absorption near the edge was often only half the measured."}, "notes": ["The onsets share the error of HSE06's gap. In our tests on 150 semiconductors to which it gave 1 to 4 eV, HSE06 missed the measured gap by 0.3 eV on average, and was up to about 1 eV too narrow in ionic ones."], "caution": "Some of these results are doubtful; see the notes after them.", "structure": {"cell": {"a": 13.908, "b": 4.908, "c": 8.007, "beta": 125.07}, "sites": [["Sr", "2a", 0, 0, 0], ["Sr", "4i", 0.1209, 0, 0.7383], ["Sr", "4i", 0.3529, 0, 0.6222], ["N", "4i", 0.1115, 0, 0.4177], ["S", "4i", 0.3787, 0, 0.0332]], "relaxed_in": "r²SCAN+rVV10", "starting_structure": "a calculated one from the Alexandria database"}, "values": {"refractive_index_at_long_wavelengths": 2.24, "electronic_permittivity": 5.03, "refractive_index_at_589_nm": 2.56, "refractive_index_at_589_nm_by_polarisation": {"at 22° from a": 2.45, "at 13° from c": 2.54, "along b": 2.67}, "birefringence_at_long_wavelengths": 0.101, "birefringence_at_589_nm": 0.222, "abbe_number": null, "onset_of_direct_absorption_at_1_per_μm_eV": 2.1, "onset_above_band_gap_eV": 0.43, "onset_of_direct_absorption_at_10_per_μm_eV": 2.82, "direct_absorption_at_589_nm_per_μm": 1.1, "efficiency_of_an_ideal_solar_cell_0.5_μm_thick_by_direct_absorption_percent": 16.2}, "ground_state": {"method": "r²SCAN+rVV10", "program": "dft", "energy_above_hull_meV_per_atom": 65, "magnetic_order": "none"}, "notes_on_the_results": {"notes": ["Every transition is moved up by 0.61 eV, which makes the least direct gap 1.78 eV, as in HSE06. The band gap in HSE06 is 1.67 eV, and without phonons nothing is absorbed between the two.", "The transition across r²SCAN+rVV10's least direct gap, at Γ, is forbidden or nearly so: its Kane energy 2|p|²/m is under 0.01 eV. The first transition at that point whose mean Kane energy is 1 eV or more lies 0.30 eV higher.", "Direct absorption that is under 1 per μm, but can still matter in a thick piece, begins at the least direct gap of 1.78 eV.", "Some polarisation reaches 1 per μm at 2.08 eV, and at 2.35 eV all of them do, a spread of 0.27 eV. The first polarisation lies along b and the last at 20° from c, 90° apart.", "Up to 9 eV, the mean ε₂, smoothed by 0.1 eV, has peaks of 3.6 at 3.7 eV, 4.8 at 5.5 eV, 4.9 at 6.2 eV and 4.8 at 8.0 eV.", "Light of 589 nm lies above the direct gap, so the index there is the real part of a complex one, which we haven't tested and which can change fast with the wavelength. The mean index rises by 0.1815 from 656 to 486 nm, for an Abbe number of 8.6, which doesn't count, since the crystal absorbs at or near those wavelengths.", "Sunlight (AM1.5G) offers 23.3 mA/cm² above the band gap of 1.67 eV, of which a film 500 nm thick on a mirror, with no reflection at its front, absorbs 13.0 by direct transitions. With only the radiative loss of a perfect absorber with that gap, a film's efficiency would be 16.2%.", "The remaining notes are on the crystal's structure and ground state.", "At its size, the gap in r²SCAN+rVV10 is typically 20 to 40% too narrow, by our tests, and can be under half the real one."]}, "run_times": {"this_property": ["HSE06 single point with band energies (9 atoms, 72 k-points, bands at 2 k-points): 16 s on 16 vCPUs (Intel Xeon).", "r²SCAN+rVV10 single point with independent-particle optics (9 atoms, 72 k-points, 36-point k-mesh for the optics, 103 bands, k·p interpolation between the k-points): 46 s on 4 vCPUs (Intel Xeon).", "r²SCAN+rVV10 single point with independent-particle optics (9 atoms, 72 k-points, 1 k-point for the optics, 39 empty bands): 28 s on 4 vCPUs (Intel Xeon).", "Together these used 9.2 vCPU-minutes."]}}